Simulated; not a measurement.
{"series": "Core levels after a step on several surfaces: HfCl₄ binds at X–H and loses Cl as HCl", "what_changes": "the surface", "about": "These values are gathered from the members' own records, and the series may have further members that aren't given here. A pair of members is compared in the methods that have both. The methods disagree on it if two put it in opposite orders, each by more than any stated margin, and it's otherwise too close to tell if one is within that margin. Signs are counted likewise. A percentage is null where the mean size is within the margin. Agreement between methods doesn't show that they're right.", "quantities": [{"quantity": "Hf 4f7/2 binding energy from the clean face's vacuum level, in eV", "methods_and_checks": ["Plane-wave PAW DFT in VASP 6.6.1, as the difference of total energies with and without a core hole, corrected on a surface for the hole's periodic images. Each functional takes the same structure, which r²SCAN+rVV10 in our DFT code relaxed, mostly from a learned potential's proposal. Each element's binding energies are tied to one measured line, so the functionals' agreement on their size shows little, and it's their changes between members that test them. The runs have a frozen core, and on our test molecules r²SCAN's 2p shifts of Al, Si, P and S were on average 6 to 7% larger than all-electron PySCF's, by up to 0.6 eV, and some metals' were off by as large a share or more. A small shift whose initial- and final-state parts nearly cancel can be off by a larger one. A member with unlike atoms of an element gives the sort that its note names. Unless the quantity names an element, that atom can be of another element from one member to the next, as the one that binds comes first. Outside metals each face has its own zero, its vacuum level, so a change of binding energy between faces includes that of their potentials, and spectra wouldn't show it as it stands. Members can differ in their site and coverage, and their own records have the known errors."], "members": [{"member": "4H-SiC(0001), with one H on each top Si atom", "note": "4f7/2 of Hf in Cl3Hf, bonded to 3 Cl, and to Si of the surface; its sort is unchecked against measurements", "r²SCAN": 22.28, "HSE06": 22.26, "PBEsol": 21.95}, {"member": "4H-SiC(0001), with one OH on each top Si atom", "note": "4f7/2 of Hf in Cl3Hf, bonded to 3 Cl, and to 3 O of the surface; its sort is unchecked against measurements", "r²SCAN": 21.78, "HSE06": 21.8, "PBEsol": 21.35}, {"member": "AlN(10-10), with one NH₂ on each top Al and one H on each top N", "note": "4f7/2 of Hf in Cl3Hf, bonded to 3 Cl, and to 2 N of the surface; its own record has a doubt; its sort is unchecked against measurements", "r²SCAN": 20.57, "HSE06": 20.54, "PBEsol": 20.16}, {"member": "AlN(10-10), with one OH on each top Al and one H on each top N", "note": "4f7/2 of Hf in Cl3Hf, bonded to 3 Cl, and to 2 O of the surface; its own record has a doubt; its sort is unchecked against measurements", "r²SCAN": 21.71, "HSE06": 21.71, "PBEsol": 21.28}, {"member": "GaAs(110), with one OH on each top Ga and one H on each top As", "note": "4f7/2 of Hf in Cl3Hf, bonded to 3 Cl, and to 2 O of the surface; its sort is unchecked against measurements", "r²SCAN": 21.36, "HSE06": 21.37, "PBEsol": 20.96}, {"member": "GaN(0001), with OH on three in four of the top Ga atoms and H₂O on the rest", "note": "4f7/2 of Hf in Cl3Hf, bonded to 3 Cl, and to 3 O of the surface; its own record has a doubt; its sort is unchecked against measurements", "r²SCAN": 22.04, "HSE06": 22.07, "PBEsol": 21.58}, {"member": "GaN(10-10), with one NH₂ on each top Ga and one H on each top N", "note": "4f7/2 of Hf in Cl3Hf, bonded to 3 Cl, and to 2 N of the surface; its sort is unchecked against measurements", "r²SCAN": 20.53, "HSE06": 20.54, "PBEsol": 20.15}, {"member": "Ge(100)-(2×1), with one OH and one H on each dimer, and every OH on the same side of the row", "note": "4f7/2 of Hf in Cl3Hf, bonded to 3 Cl, and to 2 O of the surface; its own record has a doubt; its sort is unchecked against measurements. Its energy was slow to settle, probably as electrons drifted into a level that the hole pulls down, so every functional's value may include some or all of that transfer.", "r²SCAN": 21.4, "HSE06": 21.41, "PBEsol": 20.99}, {"member": "Ge(100)-(2×1), with one SH and one H on each dimer, and every SH on the same side of the row", "note": "4f7/2 of Hf in Cl3Hf, bonded to 3 Cl, and to 2 S of the surface; its own record has a doubt; its sort is unchecked against measurements. Its energy was slow to settle, probably as electrons drifted into a level that the hole pulls down, so every functional's value may include some or all of that transfer.", "r²SCAN": 21.75, "HSE06": 21.75, "PBEsol": 21.33}, {"member": "Si(100)-(2×1), with one H on each dimer atom", "note": "4f7/2 of Hf in Cl3Hf, bonded to 3 Cl, and to Si of the surface; its own record has a doubt; its sort is unchecked against measurements. Its energy was slow to settle, probably as electrons drifted into a level that the hole pulls down, so every functional's value may include some or all of that transfer.", "r²SCAN": 21.62, "HSE06": 21.65, "PBEsol": 21.3}, {"member": "Si(100)-(2×1), with one NH₂ and one H on each dimer, and every NH₂ on the same side of the row", "note": "4f7/2 of Hf in Cl3Hf, bonded to 3 Cl, and to 2 N of the surface; its own record has a doubt; its sort is unchecked against measurements. Its energy was slow to settle, probably as electrons drifted into a level that the hole pulls down, so every functional's value may include some or all of that transfer.", "r²SCAN": 20.77, "HSE06": 20.77, "PBEsol": 20.38}, {"member": "Si(100)-(2×1), with one OH and one H on each dimer, and every OH on the same side of the row", "note": "4f7/2 of Hf in Cl3Hf, bonded to 3 Cl, and to 2 O of the surface; its own record has a doubt; its sort is unchecked against measurements. Its energy was slow to settle, probably as electrons drifted into a level that the hole pulls down, so every functional's value may include some or all of that transfer.", "r²SCAN": 21.59, "HSE06": 21.62, "PBEsol": 21.2}, {"member": "Si(110), with one H on each top Si atom", "note": "4f7/2 of Hf in Cl3Hf, bonded to 3 Cl, and to Si of the surface; its own record has a doubt; its sort is unchecked against measurements. Its energy was slow to settle, probably as electrons drifted into a level that the hole pulls down, so every functional's value may include some or all of that transfer.", "r²SCAN": 21.7, "HSE06": 21.73, "PBEsol": 21.38}, {"member": "Si(111), with one H on each top Si atom", "note": "4f7/2 of Hf in Cl3Hf, bonded to 3 Cl, and to Si of the surface; its own record has a doubt; its sort is unchecked against measurements. Its energy was slow to settle, probably as electrons drifted into a level that the hole pulls down, so every functional's value may include some or all of that transfer.", "r²SCAN": 21.78, "HSE06": 21.8, "PBEsol": 21.45}, {"member": "Si(111), with one OH on each top Si atom", "note": "4f7/2 of Hf in Cl3Hf, bonded to 3 Cl, and to 3 O of the surface; its own record has a doubt; its sort is unchecked against measurements. Its energy was slow to settle, probably as electrons drifted into a level that the hole pulls down, so every functional's value may include some or all of that transfer.", "r²SCAN": 21.36, "HSE06": 21.4, "PBEsol": 20.94}, {"member": "Si₀.₅Ge₀.₅(100), with OH on each dimer's Si and H on its Ge, on alternate sides of the row", "note": "4f7/2 of Hf in Cl3Hf, bonded to 3 Cl, and to O of the surface; its own record has a doubt; its sort is unchecked against measurements. Its energy was slow to settle, probably as electrons drifted into a level that the hole pulls down, so every functional's value may include some or all of that transfer.", "r²SCAN": 21.91, "HSE06": 21.99, "PBEsol": 21.55}, {"member": "Si₀.₅Ge₀.₅(100)-(2×1), with one H on each dimer atom", "note": "4f7/2 of Hf in Cl3Hf, bonded to 3 Cl, and to Si of the surface; its own record has a doubt; its sort is unchecked against measurements. Its energy was slow to settle, probably as electrons drifted into a level that the hole pulls down, so every functional's value may include some or all of that transfer.", "r²SCAN": 21.48, "PBEsol": 21.15}, {"member": "aminated monoclinic HfO₂(001), with 3.8 bridging NH₂ and 3.8 bridging OH per nm²", "note": "4f7/2 of Hf in Cl3Hf, bonded to 3 Cl, and to N and 2 O of the surface; its own record has a doubt; its sort is unchecked against measurements", "r²SCAN": 20.96, "HSE06": 20.95, "PBEsol": 20.56}, {"member": "amorphous Al₂O₃ with 7.2 OH per nm²", "note": "4f7/2 of Hf in Cl3Hf, bonded to 3 Cl, and to 3 O of the surface; its own record has a doubt; its sort is unchecked against measurements", "r²SCAN": 22.21, "HSE06": 22.23, "PBEsol": 21.77}, {"member": "amorphous HfO₂ with 6.7 OH per nm²", "note": "4f7/2 of Hf in Cl3Hf, bonded to 3 Cl, and to 2 O of the surface; its sort is unchecked against measurements", "r²SCAN": 21.22, "HSE06": 21.22, "PBEsol": 20.83}, {"member": "amorphous InGaZnO₄ with 6.9 OH per nm²", "note": "4f7/2 of Hf in Cl3Hf, bonded to 3 Cl, and to 2 O of the surface; its own record has a doubt; its sort is unchecked against measurements", "r²SCAN": 22.02, "HSE06": 22.07, "PBEsol": 21.56}, {"member": "amorphous SiO₂ with 4.1 OH per nm²", "note": "4f7/2 of Hf in Cl3Hf, bonded to 3 Cl, and to 2 O of the surface; its sort is unchecked against measurements", "r²SCAN": 23.21, "HSE06": 23.23, "PBEsol": 22.79}, {"member": "amorphous Si₃N₄ with 4.3 NH₂ and 4.3 NH per nm²", "note": "4f7/2 of Hf in Cl3Hf, bonded to 3 Cl, and to 3 N of the surface; its own record has a doubt; its sort is unchecked against measurements. Its energy was slow to settle, probably as electrons drifted into a level that the hole pulls down, so every functional's value may include some or all of that transfer.", "r²SCAN": 20.84, "HSE06": 20.83, "PBEsol": 20.42}, {"member": "diamond(111), with one H on each top C atom", "note": "4f7/2 of Hf in Cl3Hf, bonded to 3 Cl, and to C of the surface; its own record has a doubt; its sort is unchecked against measurements. Its energy was slow to settle, probably as electrons drifted into a level that the hole pulls down, so every functional's value may include some or all of that transfer. Its values, but for PBEsol's, are from a second start, which stops sooner, with less transfer of electrons, and where a transfer is real the first may be the better.", "HSE06": 21.55, "PBEsol": 21.21}, {"member": "dried amorphous SiO₂, with strained, exposed Si and 1.4 free OH per nm²", "note": "4f7/2 of Hf in Cl3Hf, bonded to 3 Cl, and to O of the surface; its sort is unchecked against measurements", "r²SCAN": 23.37, "HSE06": 23.38, "PBEsol": 22.95}, {"member": "hydroxylated MgO(111), with 13.1 bridging OH per nm²", "note": "4f7/2 of Hf in Cl3Hf, bonded to 3 Cl, and to 3 O of the surface; its sort is unchecked against measurements", "r²SCAN": 19.43, "HSE06": 19.38, "PBEsol": 19.04}, {"member": "hydroxylated anatase TiO₂(001), with 4.7 terminal OH per nm²", "note": "4f7/2 of Hf in Cl3Hf, bonded to 3 Cl, and to 2 O of the surface; its sort is unchecked against measurements", "r²SCAN": 22.34, "HSE06": 22.38, "PBEsol": 21.94}, {"member": "hydroxylated bixbyite In₂O₃(111), with 3.4 bridging OH per nm²", "note": "4f7/2 of Hf in Cl3Hf, bonded to 3 Cl, and to 2 O of the surface; its own record has a doubt; its sort is unchecked against measurements", "r²SCAN": 21.23, "HSE06": 21.23, "PBEsol": 20.84}, {"member": "hydroxylated bixbyite Y₂O₃(111), with 3.1 bridging OH per nm²", "note": "4f7/2 of Hf in Cl3Hf, bonded to 3 Cl, and to 2 O of the surface; its own record has a doubt; its sort is unchecked against measurements", "r²SCAN": 20.35, "HSE06": 20.33, "PBEsol": 20.01}, {"member": "hydroxylated hexagonal La₂O₃(0001), with 10.0 OH per nm²", "note": "4f7/2 of Hf in Cl3Hf, bonded to 3 Cl, and to 3 O of the surface; its own record has a doubt; its sort is unchecked against measurements. Its energy was slow to settle, as La₂O₃'s is without a hole too.", "r²SCAN": 20.24, "HSE06": 20.27, "PBEsol": 19.86}, {"member": "hydroxylated monoclinic HfO₂(-111), with 2.3 terminal OH and 2.3 bridging OH per nm²", "note": "4f7/2 of Hf in Cl3Hf, bonded to 3 Cl, and to 3 O of the surface; its own record has a doubt; its sort is unchecked against measurements", "r²SCAN": 21.97, "HSE06": 21.99, "PBEsol": 21.55}, {"member": "hydroxylated monoclinic HfO₂(001), with 7.6 bridging OH per nm²", "note": "4f7/2 of Hf in Cl3Hf, bonded to 3 Cl, and to 3 O of the surface; its sort is unchecked against measurements", "r²SCAN": 21.94, "HSE06": 21.95, "PBEsol": 21.5}, {"member": "hydroxylated monoclinic ZrO₂(-111), with 4.5 bridging OH per nm²", "note": "4f7/2 of Hf in Cl3Hf, bonded to 3 Cl, and to 3 O of the surface; its sort is unchecked against measurements", "r²SCAN": 21.37, "HSE06": 21.38, "PBEsol": 20.98}, {"member": "hydroxylated monoclinic ZrO₂(001), with 7.5 bridging OH per nm²", "note": "4f7/2 of Hf in Cl3Hf, bonded to 3 Cl, and to 3 O of the surface; its sort is unchecked against measurements", "r²SCAN": 21.8, "HSE06": 21.82, "PBEsol": 21.37}, {"member": "hydroxylated rutile SnO₂(110), with 4.7 terminal OH and 4.7 bridging OH per nm²", "note": "4f7/2 of Hf in Cl3Hf, bonded to 3 Cl, and to 2 O of the surface; its sort is unchecked against measurements", "r²SCAN": 21.99, "HSE06": 22.01, "PBEsol": 21.53}, {"member": "hydroxylated wurtzite ZnO(0001), with 5.6 bridging OH per nm²", "note": "4f7/2 of Hf in Cl3Hf, bonded to 3 Cl, and to 2 O of the surface; its own record has a doubt; its sort is unchecked against measurements", "r²SCAN": 19.33, "HSE06": 19.3, "PBEsol": 19.0}, {"member": "hydroxylated α-Al₂O₃(0001), with 15.3 bridging OH per nm²", "note": "4f7/2 of Hf in Cl3Hf, bonded to 3 Cl, and to 3 O of the surface; its own record has a doubt; its sort is unchecked against measurements", "r²SCAN": 21.09, "HSE06": 21.08, "PBEsol": 20.67}, {"member": "hydroxylated α-Al₂O₃(1-102), with 4.1 terminal OH and 4.1 bridging OH per nm²", "note": "4f7/2 of Hf in Cl3Hf, bonded to 3 Cl, and to 3 O of the surface; its sort is unchecked against measurements", "r²SCAN": 22.54, "HSE06": 22.58, "PBEsol": 22.06}, {"member": "hydroxylated β-Ga₂O₃(010), with 5.8 terminal OH and 5.8 bridging OH per nm²", "note": "4f7/2 of Hf in Cl3Hf, bonded to 3 Cl, and to 3 O of the surface; its sort is unchecked against measurements", "r²SCAN": 22.39, "HSE06": 22.43, "PBEsol": 21.9}, {"member": "zinc-blende ZnS(110), with one H₂S for each top Zn, a third of them split into SH and H", "note": "4f7/2 of Hf in Cl3Hf, bonded to 3 Cl, and to 3 S of the surface; its own record has a doubt; its sort is unchecked against measurements. Its energy was slow to settle, probably as electrons drifted into a level that the hole pulls down, so every functional's value may include some or all of that transfer.", "r²SCAN": 21.91, "HSE06": 21.93, "PBEsol": 21.48}, {"member": "α-cristobalite SiO₂(101) with 2.4 OSiMe₃ and 2.4 OH per nm²", "note": "4f7/2 of Hf in Cl3Hf, bonded to 3 Cl, and to O of the surface; its sort is unchecked against measurements", "r²SCAN": 22.76, "HSE06": 22.77, "PBEsol": 22.31}, {"member": "α-cristobalite SiO₂(101) with 4.9 NH₂ per nm²", "note": "4f7/2 of Hf in Cl3Hf, bonded to 3 Cl, and to 3 N of the surface; its sort is unchecked against measurements", "r²SCAN": 21.06, "HSE06": 21.07, "PBEsol": 20.64}, {"member": "α-cristobalite SiO₂(101) with 4.9 single silanols per nm²", "note": "4f7/2 of Hf in Cl3Hf, bonded to 3 Cl, and to 2 O of the surface; its sort is unchecked against measurements", "r²SCAN": 23.26, "HSE06": 23.28, "PBEsol": 22.84}, {"member": "α-quartz SiO₂(0001) with 9.7 geminal silanols per nm²", "note": "4f7/2 of Hf in Cl3Hf, bonded to 3 Cl, and to 2 O of the surface; its sort is unchecked against measurements", "r²SCAN": 23.13, "HSE06": 23.14, "PBEsol": 22.7}, {"member": "α-quartz SiO₂(10-10) with 7.6 vicinal silanols per nm²", "note": "4f7/2 of Hf in Cl3Hf, bonded to 3 Cl, and to 3 O of the surface; its sort is unchecked against measurements", "r²SCAN": 23.23, "HSE06": 23.26, "PBEsol": 22.77}, {"member": "β-Si₃N₄(0001) with 6.0 NH₂ and 6.0 NH per nm²", "note": "4f7/2 of Hf in Cl3Hf, bonded to 3 Cl, and to 4 N of the surface; its own record has a doubt; its sort is unchecked against measurements. Its energy was slow to settle, probably as electrons drifted into a level that the hole pulls down, so every functional's value may include some or all of that transfer.", "r²SCAN": 20.38, "HSE06": 20.37, "PBEsol": 19.96}, {"member": "β-Si₃N₄(0001) with 6.0 OH and 6.0 NH per nm²", "note": "4f7/2 of Hf in Cl3Hf, bonded to 3 Cl, and to O of the surface; its own record has a doubt; its sort is unchecked against measurements. Its energy was slow to settle, probably as electrons drifted into a level that the hole pulls down, so every functional's value may include some or all of that transfer.", "HSE06": 23.42, "PBEsol": 22.99}, {"member": "β-Si₃N₄(10-10) with 4.5 NH₂ and 4.5 NH per nm²", "note": "4f7/2 of Hf in Cl3Hf, bonded to 3 Cl, and to 2 N of the surface; its own record has a doubt; its sort is unchecked against measurements. Its energy was slow to settle, probably as electrons drifted into a level that the hole pulls down, so every functional's value may include some or all of that transfer.", "r²SCAN": 21.16, "HSE06": 21.17, "PBEsol": 20.75}]}, {"quantity": "Cl 2p3/2 binding energy from the clean face's vacuum level, in eV", "methods_and_checks": ["Plane-wave PAW DFT in VASP 6.6.1, as the difference of total energies with and without a core hole, corrected on a surface for the hole's periodic images. Each functional takes the same structure, which r²SCAN+rVV10 in our DFT code relaxed, mostly from a learned potential's proposal. Each element's binding energies are tied to one measured line, so the functionals' agreement on their size shows little, and it's their changes between members that test them. The runs have a frozen core, and on our test molecules r²SCAN's 2p shifts of Al, Si, P and S were on average 6 to 7% larger than all-electron PySCF's, by up to 0.6 eV, and some metals' were off by as large a share or more. A small shift whose initial- and final-state parts nearly cancel can be off by a larger one. A member with unlike atoms of an element gives the sort that its note names. Unless the quantity names an element, that atom can be of another element from one member to the next, as the one that binds comes first. Outside metals each face has its own zero, its vacuum level, so a change of binding energy between faces includes that of their potentials, and spectra wouldn't show it as it stands. Members can differ in their site and coverage, and their own records have the known errors."], "members": [{"member": "4H-SiC(0001), with one H on each top Si atom", "note": "2p3/2 of Cl in Cl3Hf, bonded to Hf; the mean of 1 at 204.07 and 2 at 204.55 in r²SCAN; its sort is unchecked against measurements", "r²SCAN": 204.39, "HSE06": 204.39, "PBEsol": 204.42}, {"member": "4H-SiC(0001), with one OH on each top Si atom", "note": "2p3/2 of Cl in Cl3Hf, bonded to Hf; its sort is unchecked against measurements", "r²SCAN": 203.27, "HSE06": 203.29, "PBEsol": 203.3}, {"member": "AlN(10-10), with one NH₂ on each top Al and one H on each top N", "note": "2p3/2 of Cl in Cl3Hf, bonded to Hf; its own record has a doubt; its sort is unchecked against measurements", "r²SCAN": 202.75, "HSE06": 202.75, "PBEsol": 202.74}, {"member": "AlN(10-10), with one OH on each top Al and one H on each top N", "note": "2p3/2 of Cl in Cl3Hf, bonded to Hf; its own record has a doubt; its sort is unchecked against measurements", "r²SCAN": 203.49, "HSE06": 203.5, "PBEsol": 203.45}, {"member": "GaAs(110), with one OH on each top Ga and one H on each top As", "note": "2p3/2 of Cl in Cl3Hf, bonded to Hf; the mean of 1 at 203.10 and 2 at 203.26 in r²SCAN; its sort is unchecked against measurements", "r²SCAN": 203.21, "HSE06": 203.24, "PBEsol": 203.22}, {"member": "GaN(0001), with OH on three in four of the top Ga atoms and H₂O on the rest", "note": "2p3/2 of Cl in Cl3Hf, bonded to Hf; its own record has a doubt; its sort is unchecked against measurements", "r²SCAN": 203.38, "HSE06": 203.4, "PBEsol": 203.4}, {"member": "GaN(10-10), with one NH₂ on each top Ga and one H on each top N", "note": "2p3/2 of Cl in Cl3Hf, bonded to Hf; its sort is unchecked against measurements", "r²SCAN": 202.74, "HSE06": 202.77, "PBEsol": 202.75}, {"member": "Ge(100)-(2×1), with one OH and one H on each dimer, and every OH on the same side of the row", "note": "2p3/2 of Cl in Cl3Hf, bonded to Hf; its sort is unchecked against measurements", "r²SCAN": 202.93, "HSE06": 202.96, "PBEsol": 202.94}, {"member": "Ge(100)-(2×1), with one SH and one H on each dimer, and every SH on the same side of the row", "note": "2p3/2 of Cl in Cl3Hf, bonded to Hf; the mean of 2 at 203.58 and 1 at 204.35 in r²SCAN; its sort is unchecked against measurements", "r²SCAN": 203.84, "HSE06": 203.85, "PBEsol": 203.83}, {"member": "Si(100)-(2×1), with one H on each dimer atom", "note": "2p3/2 of Cl in Cl3Hf, bonded to Hf; its own record has a doubt; its sort is unchecked against measurements. Its energy was slow to settle, probably as electrons drifted into a level that the hole pulls down, so every functional's value may include some or all of that transfer.", "r²SCAN": 204.42, "HSE06": 204.46, "PBEsol": 204.39}, {"member": "Si(100)-(2×1), with one NH₂ and one H on each dimer, and every NH₂ on the same side of the row", "note": "2p3/2 of Cl in Cl3Hf, bonded to Hf; its sort is unchecked against measurements", "r²SCAN": 202.58, "HSE06": 202.6, "PBEsol": 202.6}, {"member": "Si(100)-(2×1), with one OH and one H on each dimer, and every OH on the same side of the row", "note": "2p3/2 of Cl in Cl3Hf, bonded to Hf; its sort is unchecked against measurements", "r²SCAN": 203.59, "HSE06": 203.63, "PBEsol": 203.6}, {"member": "Si(110), with one H on each top Si atom", "note": "2p3/2 of Cl in Cl3Hf, bonded to Hf; its sort is unchecked against measurements", "r²SCAN": 204.39, "HSE06": 204.42, "PBEsol": 204.39}, {"member": "Si(111), with one H on each top Si atom", "note": "2p3/2 of Cl in Cl3Hf, bonded to Hf; its sort is unchecked against measurements", "r²SCAN": 204.53, "HSE06": 204.55, "PBEsol": 204.52}, {"member": "Si(111), with one OH on each top Si atom", "note": "2p3/2 of Cl in Cl3Hf, bonded to Hf; its sort is unchecked against measurements", "r²SCAN": 202.98, "HSE06": 203.01, "PBEsol": 203.01}, {"member": "Si₀.₅Ge₀.₅(100), with OH on each dimer's Si and H on its Ge, on alternate sides of the row", "note": "2p3/2 of Cl in Cl3Hf, bonded to Hf; its sort is unchecked against measurements", "r²SCAN": 204.45, "HSE06": 204.5, "PBEsol": 204.42}, {"member": "Si₀.₅Ge₀.₅(100)-(2×1), with one H on each dimer atom", "note": "2p3/2 of Cl in Cl3Hf, bonded to Hf; its sort is unchecked against measurements", "r²SCAN": 204.32, "HSE06": 204.36, "PBEsol": 204.28}, {"member": "aminated monoclinic HfO₂(001), with 3.8 bridging NH₂ and 3.8 bridging OH per nm²", "note": "2p3/2 of Cl in Cl3Hf, bonded to Hf, and to Hf of the surface; its own record has a doubt; its sort is unchecked against measurements", "r²SCAN": 203.14, "HSE06": 203.14, "PBEsol": 203.14}, {"member": "amorphous Al₂O₃ with 7.2 OH per nm²", "note": "2p3/2 of Cl in Cl3Hf, bonded to Hf, and to Al of the surface; its own record has a doubt; its sort is unchecked against measurements", "r²SCAN": 203.61, "HSE06": 203.62, "PBEsol": 203.62}, {"member": "amorphous HfO₂ with 6.7 OH per nm²", "note": "2p3/2 of Cl in Cl3Hf, bonded to Hf, and to Hf of the surface; its sort is unchecked against measurements", "r²SCAN": 203.26, "HSE06": 203.29, "PBEsol": 203.26}, {"member": "amorphous InGaZnO₄ with 6.9 OH per nm²", "note": "2p3/2 of Cl in Cl3Hf, bonded to Hf, and to Ga of the surface; its own record has a doubt; its sort is unchecked against measurements", "r²SCAN": 203.99, "HSE06": 204.04, "PBEsol": 203.89}, {"member": "amorphous SiO₂ with 4.1 OH per nm²", "note": "2p3/2 of Cl in Cl3Hf, bonded to Hf; its sort is unchecked against measurements", "r²SCAN": 204.91, "HSE06": 204.94, "PBEsol": 204.91}, {"member": "amorphous Si₃N₄ with 4.3 NH₂ and 4.3 NH per nm²", "note": "2p3/2 of Cl in Cl3Hf, bonded to Hf; its sort is unchecked against measurements", "r²SCAN": 202.62, "HSE06": 202.6, "PBEsol": 202.62}, {"member": "diamond(111), with one H on each top C atom", "note": "2p3/2 of Cl in Cl3Hf, bonded to Hf; its sort is unchecked against measurements", "r²SCAN": 203.79, "HSE06": 203.82, "PBEsol": 203.85}, {"member": "dried amorphous SiO₂, with strained, exposed Si and 1.4 free OH per nm²", "note": "2p3/2 of Cl in Cl3Hf, bonded to Hf; its sort is unchecked against measurements", "r²SCAN": 205.36, "HSE06": 205.39, "PBEsol": 205.34}, {"member": "hydroxylated MgO(111), with 13.1 bridging OH per nm²", "note": "2p3/2 of Cl in Cl3Hf, bonded to Hf; its sort is unchecked against measurements", "r²SCAN": 201.33, "HSE06": 201.29, "PBEsol": 201.38}, {"member": "hydroxylated anatase TiO₂(001), with 4.7 terminal OH per nm²", "note": "2p3/2 of Cl in Cl3Hf, bonded to Hf; the mean of 2 at 203.80 and 1 at 204.54 in r²SCAN; its sort is unchecked against measurements", "r²SCAN": 204.05, "HSE06": 204.09, "PBEsol": 204.06}, {"member": "hydroxylated bixbyite In₂O₃(111), with 3.4 bridging OH per nm²", "note": "2p3/2 of Cl in Cl3Hf, bonded to Hf; its own record has a doubt; its sort is unchecked against measurements", "r²SCAN": 203.11, "HSE06": 203.12, "PBEsol": 203.11}, {"member": "hydroxylated bixbyite Y₂O₃(111), with 3.1 bridging OH per nm²", "note": "2p3/2 of Cl in Cl3Hf, bonded to Hf, and to Y of the surface; the mean of 1 at 202.16 and 1 at 202.83 in r²SCAN; its own record has a doubt; its sort is unchecked against measurements", "r²SCAN": 202.49, "HSE06": 202.48, "PBEsol": 202.51}, {"member": "hydroxylated hexagonal La₂O₃(0001), with 10.0 OH per nm²", "note": "2p3/2 of Cl in Cl3Hf, bonded to Hf, and to La of the surface; its own record has a doubt; its sort is unchecked against measurements. Its energy was slow to settle, as La₂O₃'s is without a hole too.", "r²SCAN": 202.34, "HSE06": 202.35, "PBEsol": 202.33}, {"member": "hydroxylated monoclinic HfO₂(-111), with 2.3 terminal OH and 2.3 bridging OH per nm²", "note": "2p3/2 of Cl in Cl3Hf, bonded to Hf, and to Hf of the surface; the mean of 1 at 203.58 and 1 at 203.93 in r²SCAN; its own record has a doubt; its sort is unchecked against measurements", "r²SCAN": 203.75, "HSE06": 203.78, "PBEsol": 203.76}, {"member": "hydroxylated monoclinic HfO₂(001), with 7.6 bridging OH per nm²", "note": "2p3/2 of Cl in Cl3Hf, bonded to Hf, and to Hf of the surface; its sort is unchecked against measurements", "r²SCAN": 204.18, "HSE06": 204.21, "PBEsol": 204.17}, {"member": "hydroxylated monoclinic ZrO₂(-111), with 4.5 bridging OH per nm²", "note": "2p3/2 of Cl in Cl3Hf, bonded to Hf, and to Zr of the surface; the mean of 1 at 202.97 and 1 at 203.44 in r²SCAN; its sort is unchecked against measurements", "r²SCAN": 203.21, "HSE06": 203.23, "PBEsol": 203.25}, {"member": "hydroxylated monoclinic ZrO₂(001), with 7.5 bridging OH per nm²", "note": "2p3/2 of Cl in Cl3Hf, bonded to Hf, and to Zr of the surface; its sort is unchecked against measurements", "r²SCAN": 204.01, "HSE06": 204.05, "PBEsol": 204.0}, {"member": "hydroxylated rutile SnO₂(110), with 4.7 terminal OH and 4.7 bridging OH per nm²", "note": "2p3/2 of Cl in Cl3Hf, bonded to Hf; its sort is unchecked against measurements", "r²SCAN": 203.79, "HSE06": 203.83, "PBEsol": 203.76}, {"member": "hydroxylated wurtzite ZnO(0001), with 5.6 bridging OH per nm²", "note": "2p3/2 of Cl in Cl3Hf, bonded to Hf, and to Zn of the surface; its own record has a doubt; its sort is unchecked against measurements", "r²SCAN": 201.97, "HSE06": 201.95, "PBEsol": 201.99}, {"member": "hydroxylated α-Al₂O₃(0001), with 15.3 bridging OH per nm²", "note": "2p3/2 of Cl in Cl3Hf, bonded to Hf; the mean of 1 at 202.45 and 2 at 202.87 in r²SCAN; its own record has a doubt; its sort is unchecked against measurements", "r²SCAN": 202.73, "HSE06": 202.72, "PBEsol": 202.76}, {"member": "hydroxylated α-Al₂O₃(1-102), with 4.1 terminal OH and 4.1 bridging OH per nm²", "note": "2p3/2 of Cl in Cl3Hf, bonded to Hf, and to Al of the surface; its sort is unchecked against measurements", "r²SCAN": 204.16, "HSE06": 204.16, "PBEsol": 204.13}, {"member": "hydroxylated β-Ga₂O₃(010), with 5.8 terminal OH and 5.8 bridging OH per nm²", "note": "2p3/2 of Cl in Cl3Hf, bonded to Hf; the mean of 2 at 203.76 and 1 at 204.19 in r²SCAN; its sort is unchecked against measurements", "r²SCAN": 203.91, "HSE06": 203.95, "PBEsol": 203.88}, {"member": "zinc-blende ZnS(110), with one H₂S for each top Zn, a third of them split into SH and H", "note": "2p3/2 of Cl in Cl3Hf, bonded to Hf; its sort is unchecked against measurements", "r²SCAN": 203.39, "HSE06": 203.39, "PBEsol": 203.41}, {"member": "α-cristobalite SiO₂(101) with 2.4 OSiMe₃ and 2.4 OH per nm²", "note": "2p3/2 of Cl in Cl3Hf, bonded to Hf; its sort is unchecked against measurements", "r²SCAN": 204.53, "HSE06": 204.52, "PBEsol": 204.49}, {"member": "α-cristobalite SiO₂(101) with 4.9 NH₂ per nm²", "note": "2p3/2 of Cl in Cl3Hf, bonded to Hf; its sort is unchecked against measurements", "r²SCAN": 202.44, "HSE06": 202.46, "PBEsol": 202.5}, {"member": "α-cristobalite SiO₂(101) with 4.9 single silanols per nm²", "note": "2p3/2 of Cl in Cl3Hf, bonded to Hf; its sort is unchecked against measurements", "r²SCAN": 204.85, "HSE06": 204.87, "PBEsol": 204.85}, {"member": "α-quartz SiO₂(0001) with 9.7 geminal silanols per nm²", "note": "2p3/2 of Cl in Cl3Hf, bonded to Hf; its sort is unchecked against measurements", "r²SCAN": 204.82, "HSE06": 204.84, "PBEsol": 204.81}, {"member": "α-quartz SiO₂(10-10) with 7.6 vicinal silanols per nm²", "note": "2p3/2 of Cl in Cl3Hf, bonded to Hf; its sort is unchecked against measurements", "r²SCAN": 204.52, "HSE06": 204.54, "PBEsol": 204.51}, {"member": "β-Si₃N₄(0001) with 6.0 NH₂ and 6.0 NH per nm²", "note": "2p3/2 of Cl in Cl3Hf, bonded to Hf; the mean of 2 at 201.58 and 1 at 202.13 in r²SCAN; its sort is unchecked against measurements", "r²SCAN": 201.76, "HSE06": 201.75, "PBEsol": 201.83}, {"member": "β-Si₃N₄(0001) with 6.0 OH and 6.0 NH per nm²", "note": "2p3/2 of Cl in Cl3Hf, bonded to Hf; its sort is unchecked against measurements", "r²SCAN": 205.47, "HSE06": 205.49, "PBEsol": 205.44}, {"member": "β-Si₃N₄(10-10) with 4.5 NH₂ and 4.5 NH per nm²", "note": "2p3/2 of Cl in Cl3Hf, bonded to Hf; the mean of 2 at 203.00 and 1 at 203.79 in r²SCAN; its sort is unchecked against measurements", "r²SCAN": 203.26, "HSE06": 203.26, "PBEsol": 203.27}], "agreement": {"margin": 0.1, "all methods": {"on_each_member's_sign": {"agree": 48, "disagree": 0}, "on_each_pair's_order": {"agree": 1052, "disagree": 0, "too_close_to_tell": 76}}, "HSE06 against r²SCAN": {"on_each_member's_sign": {"agree": 48, "disagree": 0}, "on_each_pair's_order": {"agree": 1061, "disagree": 0, "too_close_to_tell": 67}, "mean_difference": 0.0175, "mean_absolute_difference_as_percent_of_the_mean_size": 0.0, "mean_absolute_difference_in_changes_between_members_as_percent_of_their_mean_size": 2.1}, "PBEsol against r²SCAN": {"on_each_member's_sign": {"agree": 48, "disagree": 0}, "on_each_pair's_order": {"agree": 1055, "disagree": 0, "too_close_to_tell": 73}, "mean_difference": 0.00167, "mean_absolute_difference_as_percent_of_the_mean_size": 0.0, "mean_absolute_difference_in_changes_between_members_as_percent_of_their_mean_size": 3.2}}}, {"quantity": "shift from the substrate's own line, of a surface atom that the species has changed, in eV", "methods_and_checks": ["Plane-wave PAW DFT in VASP 6.6.1, as the difference of total energies with and without a core hole, corrected on a surface for the hole's periodic images. Each functional takes the same structure, which r²SCAN+rVV10 in our DFT code relaxed, mostly from a learned potential's proposal. Each element's binding energies are tied to one measured line, so the functionals' agreement on their size shows little, and it's their changes between members that test them. The runs have a frozen core, and on our test molecules r²SCAN's 2p shifts of Al, Si, P and S were on average 6 to 7% larger than all-electron PySCF's, by up to 0.6 eV, and some metals' were off by as large a share or more. A small shift whose initial- and final-state parts nearly cancel can be off by a larger one. A member with unlike atoms of an element gives the sort that its note names. Unless the quantity names an element, that atom can be of another element from one member to the next, as the one that binds comes first. Outside metals each face has its own zero, its vacuum level, so a change of binding energy between faces includes that of their potentials, and spectra wouldn't show it as it stands. Members can differ in their site and coverage, and their own records have the known errors."], "members": [{"member": "4H-SiC(0001), with one H on each top Si atom", "note": "2p3/2 of surface Si bonded to 3 C, and to Hf of the species; its sort is unchecked against measurements", "r²SCAN": -0.76, "HSE06": -0.71, "PBEsol": -0.66}, {"member": "AlN(10-10), with one NH₂ on each top Al and one H on each top N", "note": "1s of surface N bonded to H and Al, and to Hf of the species; its own record has a doubt; its sort is unchecked against measurements", "r²SCAN": -0.16, "HSE06": -0.2, "PBEsol": -0.15}, {"member": "GaN(10-10), with one NH₂ on each top Ga and one H on each top N", "note": "1s of surface N bonded to H and Ga, and to Hf of the species; its sort is unchecked against measurements", "r²SCAN": -0.22, "HSE06": -0.26, "PBEsol": -0.28}, {"member": "Si(100)-(2×1), with one H on each dimer atom", "note": "2p3/2 of surface Si bonded to 3 Si, and to Hf of the species; its sort is unchecked against measurements", "r²SCAN": -0.21, "HSE06": -0.17, "PBEsol": -0.18}, {"member": "Si(110), with one H on each top Si atom", "note": "2p3/2 of surface Si bonded to 3 Si, and to Hf of the species; its sort is unchecked against measurements", "r²SCAN": -0.2, "HSE06": -0.18, "PBEsol": -0.17}, {"member": "Si(111), with one H on each top Si atom", "note": "2p3/2 of surface Si bonded to 3 Si, and to Hf of the species; its sort is unchecked against measurements", "r²SCAN": -0.24, "HSE06": -0.21, "PBEsol": -0.2}, {"member": "Si₀.₅Ge₀.₅(100)-(2×1), with one H on each dimer atom", "note": "2p3/2 of surface Si bonded to 3 Ge, and to Hf of the species; its sort is unchecked against measurements", "r²SCAN": -0.3, "HSE06": -0.26, "PBEsol": -0.27}, {"member": "TiN(111), with a full layer of NH in the places of the next N", "note": "1s of surface N bonded to 3 Ti, and to Hf of the species; its sort is unchecked against measurements", "r²SCAN": -1.23, "RPBE": -1.23, "PBEsol": -1.23}, {"member": "aminated monoclinic HfO₂(001), with 3.8 bridging NH₂ and 3.8 bridging OH per nm²", "note": "1s of surface O bonded to 2 Hf, and to Hf of the species; its own record has a doubt; its sort is unchecked against measurements", "r²SCAN": 0.07, "HSE06": 0.1, "PBEsol": 0.09}, {"member": "amorphous Al₂O₃ with 7.2 OH per nm²", "note": "1s of surface O bonded to 2 Al, and to Hf of the species; its own record has a doubt; its sort is unchecked against measurements", "r²SCAN": -0.48, "HSE06": -0.45, "PBEsol": -0.41}, {"member": "amorphous HfO₂ with 6.7 OH per nm²", "note": "1s of surface O bonded to Hf, and to Hf of the species; its sort is unchecked against measurements", "r²SCAN": 0.34, "HSE06": 0.33, "PBEsol": 0.29}, {"member": "amorphous InGaZnO₄ with 6.9 OH per nm²", "note": "1s of surface O bonded to Ga, and to Hf of the species; its own record has a doubt; its sort is unchecked against measurements", "r²SCAN": 1.1, "HSE06": 1.13, "PBEsol": 1.03}, {"member": "amorphous SiO₂ with 4.1 OH per nm²", "note": "1s of surface O bonded to Si, and to Hf of the species; its sort is unchecked against measurements", "r²SCAN": -1.11, "HSE06": -1.07, "PBEsol": -1.0}, {"member": "amorphous Si₃N₄ with 4.3 NH₂ and 4.3 NH per nm²", "note": "1s of surface N bonded to H and Si, and to Hf of the species; its sort is unchecked against measurements", "r²SCAN": -0.06, "HSE06": -0.08, "PBEsol": -0.1}, {"member": "diamond(111), with one H on each top C atom", "note": "1s of surface C bonded to 3 C, and to Hf of the species; its sort is unchecked against measurements", "r²SCAN": -0.81, "HSE06": -0.75, "PBEsol": -0.77}, {"member": "dried amorphous SiO₂, with strained, exposed Si and 1.4 free OH per nm²", "note": "1s of surface O bonded to Si, and to Hf of the species; its sort is unchecked against measurements", "r²SCAN": -0.52, "HSE06": -0.53, "PBEsol": -0.51}, {"member": "hydroxylated MgO(111), with 13.1 bridging OH per nm²", "note": "1s of surface O bonded to 3 Mg, and to Hf of the species; its sort is unchecked against measurements", "r²SCAN": 0.34, "HSE06": 0.37, "PBEsol": 0.33}, {"member": "hydroxylated anatase TiO₂(001), with 4.7 terminal OH per nm²", "note": "1s of surface O bonded to Ti, and to Hf of the species; its sort is unchecked against measurements", "r²SCAN": 0.02, "HSE06": -0.06, "PBEsol": 0.05}, {"member": "hydroxylated bixbyite In₂O₃(111), with 3.4 bridging OH per nm²", "note": "1s of surface O bonded to 2 In, and to Hf of the species; its own record has a doubt; its sort is unchecked against measurements", "r²SCAN": 0.87, "HSE06": 0.88, "PBEsol": 0.78}, {"member": "hydroxylated bixbyite Y₂O₃(111), with 3.1 bridging OH per nm²", "note": "3d5/2 of surface Y bonded to 6 O, and to Cl of the species; the mean of 1 at 0.24 and 1 at 0.75 in r²SCAN; its own record has a doubt; its sort is unchecked against measurements", "r²SCAN": 0.49, "HSE06": 0.51, "PBEsol": 0.43}, {"member": "hydroxylated hexagonal La₂O₃(0001), with 10.0 OH per nm²", "note": "1s of surface O bonded to 3 La, and to Hf of the species; its own record has a doubt; its sort is unchecked against measurements. Its energy was slow to settle, as La₂O₃'s is without a hole too.", "r²SCAN": 1.02, "HSE06": 1.07, "PBEsol": 0.92}, {"member": "hydroxylated monoclinic HfO₂(-111), with 2.3 terminal OH and 2.3 bridging OH per nm²", "note": "1s of surface O bonded to 2 Hf, and to Hf of the species; its own record has a doubt; its sort is unchecked against measurements", "r²SCAN": -0.14, "HSE06": -0.13, "PBEsol": -0.16}, {"member": "hydroxylated monoclinic HfO₂(001), with 7.6 bridging OH per nm²", "note": "1s of surface O bonded to 2 Hf, and to Hf of the species; the mean of 1 at -0.28 and 1 at 0.18 in r²SCAN; its sort is unchecked against measurements", "r²SCAN": -0.05, "HSE06": -0.04, "PBEsol": -0.06}, {"member": "hydroxylated monoclinic ZrO₂(-111), with 4.5 bridging OH per nm²", "note": "1s of surface O bonded to 2 Zr, and to Hf of the species; its sort is unchecked against measurements", "r²SCAN": -0.27, "HSE06": -0.24, "PBEsol": -0.28}, {"member": "hydroxylated monoclinic ZrO₂(001), with 7.5 bridging OH per nm²", "note": "1s of surface O bonded to 2 Zr, and to Hf of the species; the mean of 1 at -0.21 and 1 at 0.26 in r²SCAN; its sort is unchecked against measurements", "r²SCAN": 0.02, "HSE06": 0.03, "PBEsol": 0.01}, {"member": "hydroxylated rutile SnO₂(110), with 4.7 terminal OH and 4.7 bridging OH per nm²", "note": "1s of surface O bonded to Sn, and to Hf of the species; its sort is unchecked against measurements", "r²SCAN": -0.8, "HSE06": -0.84, "PBEsol": -0.72}, {"member": "hydroxylated wurtzite ZnO(0001), with 5.6 bridging OH per nm²", "note": "1s of surface O bonded to Zn, and to Hf of the species; its own record has a doubt; its sort is unchecked against measurements. Its polar slab has a field that, by a PBEsol test of one ending, lowers the top's lines against the substrate's own by roughly 0.2 eV, which can be most of a shift.", "r²SCAN": -0.78, "HSE06": -0.71, "PBEsol": -0.86}, {"member": "hydroxylated α-Al₂O₃(0001), with 15.3 bridging OH per nm²", "note": "1s of surface O bonded to 2 Al, and to Hf of the species; its own record has a doubt; its sort is unchecked against measurements", "r²SCAN": -0.11, "HSE06": -0.09, "PBEsol": -0.1}, {"member": "hydroxylated α-Al₂O₃(1-102), with 4.1 terminal OH and 4.1 bridging OH per nm²", "note": "1s of surface O bonded to 3 Al, and to Hf of the species; its sort is unchecked against measurements", "r²SCAN": 0.15, "HSE06": 0.19, "PBEsol": 0.15}, {"member": "hydroxylated β-Ga₂O₃(010), with 5.8 terminal OH and 5.8 bridging OH per nm²", "note": "1s of surface O bonded to 2 Ga, and to Hf of the species; its sort is unchecked against measurements", "r²SCAN": 0.24, "HSE06": 0.24, "PBEsol": 0.23}, {"member": "zinc-blende ZnS(110), with one H₂S for each top Zn, a third of them split into SH and H", "note": "2p3/2 of surface S bonded to H and Zn, and to Hf of the species; its sort is unchecked against measurements", "r²SCAN": 0.8, "HSE06": 0.82, "PBEsol": 0.7}, {"member": "α-cristobalite SiO₂(101) with 2.4 OSiMe₃ and 2.4 OH per nm²", "note": "1s of surface O bonded to Si, and to Hf of the species; its sort is unchecked against measurements", "r²SCAN": -0.43, "HSE06": -0.42, "PBEsol": -0.4}, {"member": "α-cristobalite SiO₂(101) with 4.9 single silanols per nm²", "note": "1s of surface O bonded to Si, and to Hf of the species; its sort is unchecked against measurements", "r²SCAN": -0.67, "HSE06": -0.67, "PBEsol": -0.63}, {"member": "α-quartz SiO₂(0001) with 9.7 geminal silanols per nm²", "note": "1s of surface O bonded to Si, and to Hf of the species; its sort is unchecked against measurements", "r²SCAN": -0.8, "HSE06": -0.8, "PBEsol": -0.76}, {"member": "α-quartz SiO₂(10-10) with 7.6 vicinal silanols per nm²", "note": "1s of surface O bonded to Si, and to Hf of the species; its sort is unchecked against measurements", "r²SCAN": -1.21, "HSE06": -1.21, "PBEsol": -1.16}, {"member": "β-Si₃N₄(0001) with 6.0 NH₂ and 6.0 NH per nm²", "note": "1s of surface N bonded to 2 Si, and to Hf of the species; its sort is unchecked against measurements", "r²SCAN": -0.52, "HSE06": -0.5, "PBEsol": -0.47}, {"member": "β-Si₃N₄(10-10) with 4.5 NH₂ and 4.5 NH per nm²", "note": "1s of surface N bonded to H and Si, and to Hf of the species; its sort is unchecked against measurements", "r²SCAN": -0.28, "HSE06": -0.3, "PBEsol": -0.28}, {"member": "θ-TaN(0001), with a full layer of NH in the places of the next N", "note": "1s of surface N bonded to 3 Ta, and to Hf of the species; its own record has a doubt; its sort is unchecked against measurements. Here the slab is probably too thin, so its own lines may be off by 0.4 eV, which can be most of a shift, and others are less sure.", "r²SCAN": -2.25, "RPBE": -2.2, "PBEsol": -2.17}], "agreement": {"margin": 0.1, "all methods": {"on_each_member's_sign": {"agree": 32, "disagree": 0, "too_close_to_tell": 6}, "on_each_pair's_order": {"agree": 615, "disagree": 1, "too_close_to_tell": 87}}, "PBEsol against r²SCAN": {"on_each_member's_sign": {"agree": 32, "disagree": 0, "too_close_to_tell": 6}, "on_each_pair's_order": {"agree": 622, "disagree": 0, "too_close_to_tell": 81}, "mean_difference": 0.00474, "mean_absolute_difference_as_percent_of_the_mean_size": 8.1, "mean_absolute_difference_in_changes_between_members_as_percent_of_their_mean_size": 8.4}, "HSE06 against r²SCAN": {"on_each_member's_sign": {"agree": 30, "disagree": 0, "too_close_to_tell": 6}, "on_each_pair's_order": {"agree": 549, "disagree": 0, "too_close_to_tell": 81}, "mean_difference": 0.0128, "mean_absolute_difference_as_percent_of_the_mean_size": 5.9, "mean_absolute_difference_in_changes_between_members_as_percent_of_their_mean_size": 5.4}, "RPBE against r²SCAN": {"on_each_member's_sign": {"agree": 2, "disagree": 0}, "on_each_pair's_order": {"agree": 1, "disagree": 0}, "mean_difference": 0.025, "mean_absolute_difference_as_percent_of_the_mean_size": 1.4, "mean_absolute_difference_in_changes_between_members_as_percent_of_their_mean_size": 4.9}}}, {"quantity": "Hf 4f7/2 binding energy from the Fermi level, in eV", "methods_and_checks": ["Plane-wave PAW DFT in VASP 6.6.1, as the difference of total energies with and without a core hole, corrected on a surface for the hole's periodic images. Each functional takes the same structure, which r²SCAN+rVV10 in our DFT code relaxed, mostly from a learned potential's proposal. Each element's binding energies are tied to one measured line, so the functionals' agreement on their size shows little, and it's their changes between members that test them. The runs have a frozen core, and on our test molecules r²SCAN's 2p shifts of Al, Si, P and S were on average 6 to 7% larger than all-electron PySCF's, by up to 0.6 eV, and some metals' were off by as large a share or more. A small shift whose initial- and final-state parts nearly cancel can be off by a larger one. A member with unlike atoms of an element gives the sort that its note names. Unless the quantity names an element, that atom can be of another element from one member to the next, as the one that binds comes first. Outside metals each face has its own zero, its vacuum level, so a change of binding energy between faces includes that of their potentials, and spectra wouldn't show it as it stands. Members can differ in their site and coverage, and their own records have the known errors."], "members": [{"member": "TiN(111), with a full layer of NH in the places of the next N", "note": "4f7/2 of Hf in Cl3Hf, bonded to 3 Cl, and to 3 N of the surface; its sort is unchecked against measurements", "r²SCAN": 16.22, "RPBE": 15.95, "PBEsol": 15.82}, {"member": "TiN(111), with a full layer of O in the places of the next N, and H on one O in three", "note": "4f7/2 of Hf in Cl3Hf, bonded to 3 Cl, and to 3 O of the surface; its sort is unchecked against measurements", "r²SCAN": 16.81, "RPBE": 16.55, "PBEsol": 16.4}, {"member": "θ-TaN(0001), with a full layer of NH in the places of the next N", "note": "4f7/2 of Hf in Cl3Hf, bonded to 3 Cl, and to 3 N of the surface; its own record has a doubt; its sort is unchecked against measurements. Here the slab is probably too thin, so its own lines may be off by 0.4 eV, which can be most of a shift, and others are less sure.", "r²SCAN": 15.63, "RPBE": 15.47, "PBEsol": 15.36}], "agreement": {"margin": 0.1, "all methods": {"on_each_member's_sign": {"agree": 3, "disagree": 0}, "on_each_pair's_order": {"agree": 3, "disagree": 0}}, "RPBE against r²SCAN": {"on_each_member's_sign": {"agree": 3, "disagree": 0}, "on_each_pair's_order": {"agree": 3, "disagree": 0}, "mean_difference": -0.23, "mean_absolute_difference_as_percent_of_the_mean_size": 1.4, "mean_absolute_difference_in_changes_between_members_as_percent_of_their_mean_size": 9.3}, "PBEsol against r²SCAN": {"on_each_member's_sign": {"agree": 3, "disagree": 0}, "on_each_pair's_order": {"agree": 3, "disagree": 0}, "mean_difference": -0.36, "mean_absolute_difference_as_percent_of_the_mean_size": 2.2, "mean_absolute_difference_in_changes_between_members_as_percent_of_their_mean_size": 11.9}}}, {"quantity": "Cl 2p3/2 binding energy from the Fermi level, in eV", "methods_and_checks": ["Plane-wave PAW DFT in VASP 6.6.1, as the difference of total energies with and without a core hole, corrected on a surface for the hole's periodic images. Each functional takes the same structure, which r²SCAN+rVV10 in our DFT code relaxed, mostly from a learned potential's proposal. Each element's binding energies are tied to one measured line, so the functionals' agreement on their size shows little, and it's their changes between members that test them. The runs have a frozen core, and on our test molecules r²SCAN's 2p shifts of Al, Si, P and S were on average 6 to 7% larger than all-electron PySCF's, by up to 0.6 eV, and some metals' were off by as large a share or more. A small shift whose initial- and final-state parts nearly cancel can be off by a larger one. A member with unlike atoms of an element gives the sort that its note names. Unless the quantity names an element, that atom can be of another element from one member to the next, as the one that binds comes first. Outside metals each face has its own zero, its vacuum level, so a change of binding energy between faces includes that of their potentials, and spectra wouldn't show it as it stands. Members can differ in their site and coverage, and their own records have the known errors."], "members": [{"member": "TiN(111), with a full layer of NH in the places of the next N", "note": "2p3/2 of Cl in Cl3Hf, bonded to Hf; its sort is unchecked against measurements", "r²SCAN": 198.58, "RPBE": 198.53, "PBEsol": 198.55}, {"member": "TiN(111), with a full layer of O in the places of the next N, and H on one O in three", "note": "2p3/2 of Cl in Cl3Hf, bonded to Hf; its sort is unchecked against measurements", "r²SCAN": 198.57, "RPBE": 198.56, "PBEsol": 198.54}, {"member": "θ-TaN(0001), with a full layer of NH in the places of the next N", "note": "2p3/2 of Cl in Cl3Hf, bonded to Hf; its own record has a doubt; its sort is unchecked against measurements. Here the slab is probably too thin, so its own lines may be off by 0.4 eV, which can be most of a shift, and others are less sure.", "r²SCAN": 197.96, "RPBE": 198.07, "PBEsol": 198.11}], "agreement": {"margin": 0.1, "all methods": {"on_each_member's_sign": {"agree": 3, "disagree": 0}, "on_each_pair's_order": {"agree": 2, "disagree": 0, "too_close_to_tell": 1}}, "RPBE against r²SCAN": {"on_each_member's_sign": {"agree": 3, "disagree": 0}, "on_each_pair's_order": {"agree": 2, "disagree": 0, "too_close_to_tell": 1}, "mean_difference": 0.0167, "mean_absolute_difference_as_percent_of_the_mean_size": 0.0, "mean_absolute_difference_in_changes_between_members_as_percent_of_their_mean_size": 25.8}, "PBEsol against r²SCAN": {"on_each_member's_sign": {"agree": 3, "disagree": 0}, "on_each_pair's_order": {"agree": 2, "disagree": 0, "too_close_to_tell": 1}, "mean_difference": 0.03, "mean_absolute_difference_as_percent_of_the_mean_size": 0.0, "mean_absolute_difference_in_changes_between_members_as_percent_of_their_mean_size": 29.0}}}]}